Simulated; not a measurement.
{"material": "amorphous Ti₀.₆Ca₀.₄O₁.₆ on monolayer MoS₂", "family": "amorphous insulators on monolayer channels", "design": {"channel": "MoS2", "host": "Ti", "guest": "Ca", "share": 0.4, "nitrogen": 0}, "what": "one cell of amorphous Ti₀.₆Ca₀.₄O₁.₆", "formula": "Ca16Ti24O64", "method": "Quenched from the melt with the learned potential PET-MAD, which also gave the vibrations, and relaxed with its cell in r²SCAN (our DFT code). The gap with vibrations is from one snapshot, so its difference from the gap at rest is noisy. A gap is at Γ. It passes over one filled level for every 20 anions, and up to as many empty ones that are spread over fewer than ten atoms. The optical permittivity is from r²SCAN in VASP.", "check_against_measurements": {"summary": "This method failed its check, against 20 barriers for holes by photoemission on MoS₂ and WS₂ of one or more layers. A change of insulator was 1.31 eV off (root mean square), where 0.5 was allowed and predicting no change gives 1.28. The values were 1.0 eV off, and the worst, one each of TiO₂ and ZnO, 2.5 eV. Three changes of channel on silica were 0.95 eV off, against 0.57. Six conduction edges by internal photoemission were from 0.4 eV too low to 1.4 eV too high. These figures are from before hydrogen was tethered to the anions in the melt. The channel's gap, which the barrier for electrons subtracts, is unchecked, as are the density, the permittivity and the bonds.", "properties": {}}, "caveats": ["By our own rule, a cell is partly crystallised if its cations' strongest Bragg peak is over half a perfect crystal's. Glassy ones have 0.15 to 0.4 of it, and some lie between.", "The hybrid's gaps of these glasses can miss those of real films by about 2 eV either way. Silica's is 9.9 eV against a measured 8.9 (Afanas'ev and Stesmans, 2000)."], "quench_ps": 14.1, "partly_crystallised": false, "density_g_cm3": 3.256, "optical_permittivity_zz": 3.814, "gap_ev": {"r2scan": 3.59, "hse06": 4.788, "dielectric_dependent_pbe0": 5.673, "dielectric_dependent_pbe0_with_vibrations": 5.576}, "cations": {"Ca": {"anions_around": 6.75, "median_bond_angstrom": 2.407}, "Ti": {"anions_around": 5.167, "median_bond_angstrom": 1.92}}, "largest_force_left_ev_angstrom": 0.027, "structure_from_learned_potential": {"lattice_angstrom": [[11.464, 0.0, 0.0], [0.0, 11.464, 0.0], [0.0, 0.0, 11.464]], "sites_fractional": [["O", 0.1533, 0.9054, 0.4612], ["O", 0.7238, 0.0864, 0.97], ["O", 0.8072, 0.0694, 0.7037], ["O", 0.2335, 0.4186, 0.1628], ["O", 0.3076, 0.2948, 0.5514], ["O", 0.0407, 0.848, 0.0743], ["Ti", 0.3453, 0.7021, 0.9031], ["Ti", 0.837, 0.6989, 0.7713], ["Ti", 0.6301, 0.0811, 0.6385], ["O", 0.4353, 0.6317, 0.7635], ["Ti", 0.2505, 0.4023, 0.014], ["O", 0.4035, 0.8327, 0.4046], ["O", 0.685, 0.6377, 0.7138], ["Ti", 0.2031, 0.1948, 0.6262], ["Ti", 0.6999, 0.2472, 0.9632], ["O", 0.5028, 0.6819, 0.9944], ["Ca", 0.907, 0.4831, 0.013], ["Ti", 0.5922, 0.0256, 0.0945], ["O", 0.6472, 0.2395, 0.6249], ["O", 0.0996, 0.3965, 0.399], ["Ca", 0.3667, 0.936, 0.5781], ["Ca", 0.5341, 0.1243, 0.3594], ["Ti", 0.887, 0.8192, 0.2626], ["O", 0.6082, 0.8775, 0.0248], ["O", 0.3385, 0.0779, 0.4255], ["O", 0.503, 0.4142, 0.1212], ["Ca", 0.1359, 0.5525, 0.2657], ["O", 0.5283, 0.8014, 0.6289], ["O", 0.8506, 0.5426, 0.8341], ["O", 0.786, 0.8388, 0.371], ["Ca", 0.1094, 0.7178, 0.6839], ["O", 0.9256, 0.2715, 0.2479], ["O", 0.3706, 0.5011, 0.9465], ["O", 0.686, 0.5825, 0.0598], ["Ti", 0.7598, 0.2817, 0.2234], ["O", 0.2687, 0.4574, 0.7404], ["Ca", 0.7269, 0.3357, 0.4726], ["O", 0.5147, 0.3189, 0.4418], ["O", 0.1889, 0.6685, 0.8606], ["Ca", 0.0626, 0.05, 0.1409], ["O", 0.0624, 0.5301, 0.6728], ["O", 0.7898, 0.3344, 0.0644], ["O", 0.9168, 0.9902, 0.9331], ["Ti", 0.0198, 0.2627, 0.3772], ["Ti", 0.4628, 0.2489, 0.092], ["Ca", 0.8327, 0.0378, 0.4292], ["Ca", 0.5312, 0.4925, 0.3143], ["O", 0.9051, 0.2316, 0.4846], ["O", 0.0558, 0.5983, 0.0887], ["O", 0.7131, 0.4109, 0.293], ["Ti", 0.1287, 0.8312, 0.3257], ["O", 0.9691, 0.7319, 0.8943], ["Ti", 0.12, 0.4333, 0.7762], ["Ti", 0.4303, 0.4495, 0.7825], ["O", 0.093, 0.2844, 0.7115], ["O", 0.9674, 0.9557, 0.2841], ["O", 0.5595, 0.969, 0.2367], ["O", 0.5491, 0.2546, 0.9364], ["O", 0.7736, 0.3145, 0.833], ["O", 0.1134, 0.1427, 0.5034], ["O", 0.137, 0.1732, 0.2871], ["O", 0.0038, 0.7222, 0.3137], ["Ti", 0.1969, 0.0548, 0.3856], ["Ca", 0.5969, 0.823, 0.4139], ["O", 0.7723, 0.8336, 0.8532], ["O", 0.371, 0.8412, 0.8507], ["O", 0.6087, 0.0057, 0.7866], ["Ti", 0.4804, 0.2857, 0.5936], ["O", 0.7958, 0.4282, 0.6295], ["Ca", 0.8923, 0.2528, 0.6803], ["Ti", 0.117, 0.7114, 0.0059], ["O", 0.3288, 0.5224, 0.3767], ["Ti", 0.7708, 0.001, 0.8388], ["O", 0.6506, 0.0049, 0.5043], ["O", 0.4733, 0.1134, 0.6162], ["O", 0.9162, 0.7445, 0.6571], ["O", 0.2599, 0.0757, 0.7031], ["Ti", 0.3526, 0.6802, 0.4285], ["O", 0.1023, 0.4156, 0.9379], ["O", 0.515, 0.4567, 0.6409], ["Ca", 0.2193, 0.4804, 0.5449], ["O", 0.5598, 0.7136, 0.2303], ["Ti", 0.7326, 0.4611, 0.7619], ["O", 0.2027, 0.9521, 0.2437], ["O", 0.5152, 0.6328, 0.4721], ["O", 0.2686, 0.7392, 0.0523], ["O", 0.7269, 0.176, 0.3397], ["O", 0.3186, 0.2609, 0.9995], ["Ti", 0.543, 0.5206, 0.0065], ["Ca", 0.5656, 0.8169, 0.8319], ["Ti", 0.6363, 0.7333, 0.0997], ["Ca", 0.4134, 0.1201, 0.8454], ["O", 0.4535, 0.0686, 0.0415], ["Ca", 0.3824, 0.8528, 0.2001], ["O", 0.8063, 0.793, 0.1164], ["O", 0.2647, 0.6812, 0.5559], ["O", 0.5858, 0.4688, 0.8632], ["O", 0.4203, 0.2953, 0.7556], ["Ti", 0.9048, 0.8443, 0.9864], ["Ca", 0.2937, 0.3191, 0.3368], ["O", 0.6285, 0.1931, 0.136], ["Ti", 0.5369, 0.6459, 0.6356], ["O", 0.2388, 0.7215, 0.3015], ["O", 0.4127, 0.2156, 0.231]]}, "structure_after_r2scan": {"lattice_angstrom": [[11.521, -0.305, -0.212], [-0.305, 10.889, 0.661], [-0.212, 0.661, 11.491]], "sites_fractional": [["O", 0.1144, 0.8574, 0.4591], ["O", 0.6799, 0.1349, 0.9451], ["O", 0.8057, 0.0781, 0.7236], ["O", 0.1922, 0.3786, 0.188], ["O", 0.317, 0.2745, 0.5668], ["O", 0.0272, 0.8469, 0.1023], ["Ti", 0.3366, 0.7304, 0.9147], ["Ti", 0.8582, 0.7258, 0.7799], ["Ti", 0.658, 0.0678, 0.6189], ["O", 0.4624, 0.5955, 0.7288], ["Ti", 0.2498, 0.4028, 0.0491], ["O", 0.4072, 0.8584, 0.392], ["O", 0.7148, 0.6654, 0.7027], ["Ti", 0.1988, 0.1513, 0.6223], ["Ti", 0.6729, 0.3105, 0.9496], ["O", 0.5086, 0.6936, 0.9744], ["Ca", 0.9598, 0.4897, 0.0038], ["Ti", 0.6037, 0.0456, 0.0913], ["O", 0.6626, 0.2304, 0.5777], ["O", 0.1192, 0.383, 0.4255], ["Ca", 0.3757, 0.9039, 0.5822], ["Ca", 0.589, 0.1631, 0.3418], ["Ti", 0.8538, 0.7408, 0.2892], ["O", 0.6333, 0.9022, 0.0224], ["O", 0.2708, 0.0856, 0.4648], ["O", 0.4274, 0.4028, 0.1371], ["Ca", 0.1416, 0.5443, 0.2711], ["O", 0.5521, 0.8076, 0.6036], ["O", 0.8766, 0.5591, 0.8301], ["O", 0.7447, 0.6821, 0.3827], ["Ca", 0.1202, 0.7129, 0.6593], ["O", 0.9313, 0.397, 0.2341], ["O", 0.3443, 0.5439, 0.9687], ["O", 0.616, 0.5565, 0.1184], ["Ti", 0.7836, 0.3132, 0.2016], ["O", 0.3219, 0.402, 0.7663], ["Ca", 0.7254, 0.4135, 0.4788], ["O", 0.4965, 0.3285, 0.4283], ["O", 0.1839, 0.7155, 0.8584], ["Ca", 0.977, 0.0572, 0.1643], ["O", 0.1176, 0.5048, 0.6883], ["O", 0.7918, 0.3698, 0.0403], ["O", 0.8721, 0.0048, 0.9911], ["Ti", 0.9969, 0.3034, 0.3645], ["Ti", 0.4329, 0.2317, 0.101], ["Ca", 0.8769, 0.048, 0.4358], ["Ca", 0.517, 0.5105, 0.2958], ["O", 0.888, 0.2632, 0.4711], ["O", 0.1093, 0.6045, 0.0792], ["O", 0.6858, 0.3634, 0.2997], ["Ti", 0.0957, 0.8188, 0.3082], ["O", 0.9676, 0.7474, 0.9223], ["Ti", 0.1675, 0.3864, 0.7906], ["Ti", 0.4869, 0.4186, 0.7798], ["O", 0.1135, 0.2481, 0.7178], ["O", 0.9134, 0.8977, 0.3079], ["O", 0.5958, 0.9906, 0.2414], ["O", 0.4979, 0.3329, 0.946], ["O", 0.7615, 0.3255, 0.8181], ["O", 0.0646, 0.0775, 0.5499], ["O", 0.0448, 0.1541, 0.3258], ["O", 0.994, 0.6702, 0.3134], ["Ti", 0.1361, 0.0311, 0.4173], ["Ca", 0.6031, 0.8354, 0.3964], ["O", 0.7769, 0.8388, 0.8678], ["O", 0.397, 0.8428, 0.8056], ["O", 0.6057, 0.9945, 0.7748], ["Ti", 0.4823, 0.2476, 0.5753], ["O", 0.8438, 0.4551, 0.6241], ["Ca", 0.9101, 0.2624, 0.6701], ["Ti", 0.1202, 0.7513, 0.0046], ["O", 0.3244, 0.5296, 0.364], ["Ti", 0.7453, 0.0168, 0.8626], ["O", 0.6964, 0.0093, 0.4866], ["O", 0.4918, 0.0817, 0.5732], ["O", 0.9461, 0.785, 0.6702], ["O", 0.2711, 0.0419, 0.7123], ["Ti", 0.3523, 0.6941, 0.4074], ["O", 0.1179, 0.4008, 0.9399], ["O", 0.6037, 0.461, 0.6471], ["Ca", 0.2529, 0.4693, 0.5549], ["O", 0.5216, 0.7386, 0.2184], ["Ti", 0.7576, 0.4857, 0.7379], ["O", 0.152, 0.9794, 0.2567], ["O", 0.5096, 0.6322, 0.4585], ["O", 0.2792, 0.8105, 0.0311], ["O", 0.8192, 0.1575, 0.2472], ["O", 0.2889, 0.2488, 0.0243], ["Ti", 0.5082, 0.5099, 0.01], ["Ca", 0.5844, 0.7845, 0.8047], ["Ti", 0.6091, 0.736, 0.1009], ["Ca", 0.4292, 0.0577, 0.837], ["O", 0.4508, 0.0639, 0.0436], ["Ca", 0.3522, 0.938, 0.2078], ["O", 0.7898, 0.7473, 0.1308], ["O", 0.2819, 0.6852, 0.5427], ["O", 0.6209, 0.491, 0.8818], ["O", 0.493, 0.2596, 0.7379], ["Ti", 0.884, 0.8389, 0.0146], ["Ca", 0.3035, 0.2957, 0.3493], ["O", 0.6125, 0.2253, 0.1209], ["Ti", 0.5619, 0.6407, 0.6119], ["O", 0.227, 0.7431, 0.2864], ["O", 0.4028, 0.161, 0.2455]]}, "run_times": ["r²SCAN and HSE06 on the channel in our DFT code, 2 runs (3 to 12 atoms): 8 to 30 s each on 16 vCPUs (AMD EPYC, Intel Xeon).", "melt, quench and vibrations of the glass with PET-MAD, 6 runs (104 atoms): 1,650 to 1,858 s each on 4 vCPUs (AMD EPYC).", "r²SCAN relaxation of the glass in our DFT code, 6 runs (104 atoms): 216 to 1,390 s each on 16 vCPUs (AMD EPYC, Intel Xeon).", "levels of the glass in our DFT code, once with HSE06 and twice with dielectric-dependent PBE0, 6 runs (104 atoms): 281 to 527 s each on 16 vCPUs (AMD EPYC, Intel Xeon).", "melt and quench of the film with PET-MAD, 16 runs (129 atoms): 1,978 to 2,831 s each on 4 vCPUs (AMD EPYC).", "relaxation of the sheet on the film with PET-MAD and D3, 16 runs (165 atoms): 422 to 698 s each on 4 vCPUs (AMD EPYC).", "r²SCAN+rVV10 relaxation of the stack in our DFT code, 15 runs (165 atoms): 76 to 164 s each on 16 vCPUs (AMD EPYC, Intel Xeon).", "r²SCAN+rVV10 relaxation of the stack in our DFT code, with no result as it stopped with an error, 2 runs: 243 to 334 s each on 16 vCPUs (AMD EPYC)."]}